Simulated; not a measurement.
{"formula": "CaGa2O4", "space_group": "Pna2_1", "property": "point defect", "of": {"defect": "interstitial H"}, "method": {"name": "DD-RSH-CAM supercell at one k-point, with the atoms held where r²SCAN left them after a search in PBEsol, and corrected for its size", "program": "VASP 6.6.1, with our DFT code for the band gap and the permittivities, and pydefect 0.10.1 for the correction", "known_error": "Hydrogen's levels were 0.13 eV from measured ones on average in eight semiconductors, though in wide gaps it came out deep where a shallow state is also seen."}, "notes": ["Charges from +1 to −1 were calculated, in a supercell of 112 atoms whose images lie 12.0 Å apart. There, at one mean-value k-point, away from Γ, VASP relaxed eleven defect structures with PBEsol, and then, with r²SCAN, the best at each charge that the defect held. A relaxation stops, often at its first step in the second functional, once it is predicted to gain under 4 meV more in the first or 8 meV in the second, and that gain is counted. One that runs out of steps may have up to 50 meV left. The size correction (after Kumagai and Oba) uses a static permittivity of 10.7 to 12.6 by axis.", "Only its likeliest places were calculated, so a lower one may have been missed. Only the nearest neighbours are listed, so longer bonds may be left out.", "In our tests on nine oxides of Zn, Cd or main-group metals, DD-RSH-CAM's gap was always wider than the measured one, by 0.7 eV on average. So this gap may be too wide, and levels may lie nearer one edge or both than is given.", "The remaining notes are on the crystal's structure and ground state.", "The gap in r²SCAN is typically 20 to 30% too narrow, by our tests."], "values": {"host_band_gap_eV": 6.75, "stable_charges": [1, -1], "transition_levels": [{"charges": "+1/-1", "above_valence_band_eV": 5.79, "below_conduction_band_eV": 0.96}]}, "structure": {"cell": {"a": 10.329, "b": 7.727, "c": 9.133}, "sites": [["Ca", "4a", 0.1144, 0.0027, 0], ["Ca", "4a", 0.1796, 0.4933, 0.0482], ["Ga", "4a", 0.094, 0.6853, 0.6717], ["Ga", "4a", 0.1166, 0.2838, 0.6729], ["Ga", "4a", 0.129, 0.6917, 0.3448], ["Ga", "4a", 0.1517, 0.2399, 0.3458], ["O", "4a", 0.0314, 0.4764, 0.6081], ["O", "4a", 0.0423, 0.2404, 0.8529], ["O", "4a", 0.047, 0.1729, 0.1944], ["O", "4a", 0.0921, 0.1338, 0.5157], ["O", "4a", 0.1798, 0.6578, 0.8443], ["O", "4a", 0.1974, 0.4706, 0.3193], ["O", "4a", 0.2058, 0.7455, 0.5223], ["O", "4a", 0.2037, 0.7946, 0.1789]], "relaxed_in": "r²SCAN", "starting_structure": "a measured one from the Crystallography Open Database"}, "ground_state": {"method": "r²SCAN", "program": "our DFT code", "energy_above_hull_meV_per_atom": 0, "magnetic_order": "none"}, "notes_on_the_results": {"notes": ["VASP then ran DD-RSH-CAM on two of the defect's structures and on the perfect cell, with the atoms held. Those are the states that were stable in r²SCAN or might become so, and the hybrid hasn't tested any other charge. The valence-band top is the perfect cell's highest level, moved by r²SCAN's step from its k-point to the true top, and the gap of 6.7 eV is DD-RSH-CAM's by our DFT code. DD-RSH-CAM's share of exact exchange falls from 100% at short range to 30% at long range, which is the inverse of the crystal's electronic permittivity, and is half way between at 0.3 Å.", "As the Fermi level rises through the gap, the defect's charge goes from +1 to −1. (+1/−1) lies 5.79 eV above the valence-band top and 0.96 eV below the conduction-band bottom. It takes more than one electron at once (negative U), and there the charge 0 lies 0.92 eV higher by a hydrogen-like estimate.", "Counting from the valence-band top, the study from r²SCAN's energies, in HSE06's gap of 4.9 eV, has (+1/−1) at 4.17 eV. That puts (+1/−1) 0.70 eV below HSE06's conduction-band bottom.", "At a charge of +1, it has 1 O at 1.09 Å. At a charge of −1, it has 1 Ga at 1.67 Å."]}, "run_times": {"this_property": ["Our DFT code, r²SCAN DFPT permittivity and Born charges with their ground state (56 atoms, 3×3×3 k-mesh, further k-points of its own for the field's response): 88 s on 16 vCPUs (AMD EPYC).", "Our DFT code, RPA@r²SCAN dielectric matrix at one q-point with its ground state (56 atoms, 1 k-point, 3,041 empty bands, 100 eV screening cutoff): 2.8 min on 16 vCPUs (AMD EPYC).", "Our DFT code, DD-RSH-CAM single point (56 atoms, 8 k-points): 4.6 min on 32 vCPUs (AMD EPYC).", "Our DFT code, r²SCAN single point (56 atoms, 3×3×3 k-mesh): 32 s on 4 vCPUs (AMD EPYC 9R05).", "Our DFT code, HSE06 single point (56 atoms, 8 k-points): 94 s on 32 vCPUs (AMD EPYC).", "Our DFT code, r²SCAN single point with band energies (56 atoms, 36 k-points, bands at 4 k-points): 30 s on 16 vCPUs (Intel Xeon).", "Our DFT code, r²SCAN DFPT Γ-point phonons, permittivity and Born charges with their ground state (56 atoms, 3×3×3 k-mesh, further k-points of its own for the field's response): 15 min on 16 vCPUs (Intel Xeon).", "pydefect, finite-size charge corrections, 13 runs: 2 to 3 s each on 4 vCPUs, summing to 34 s.", "Its runs, timed or not, include those on the perfect crystal, and the semilocal search for the defect's structures."]}}